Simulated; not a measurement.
{"formula": "Sm2Ti2O5S2", "space_group": "I4/mmm", "property": "self-trapping of a carrier as a small polaron", "of": {"carrier": "electron"}, "method": {"name": "r²SCAN supercell at one k-point, searched from several distortions in PBEsol, with the carrier's self-interaction avoided by taking its energy from an orbital of the distorted, neutral cell and its forces from a run with a twentieth of it, and corrected for the cell's size", "program": "VASP 6.6.1, with our DFT code for the permittivities, and pydefect 0.10.1 for the correction", "known_error": "In 34 cases in oxides and halides, of which only three were free holes, it agreed with measurement on whether a carrier traps itself."}, "notes": ["The remaining notes are on the crystal's structure and ground state.", "Sm is calculated as trivalent, with its 4f electrons held in the core, so their moment and levels are left out. Its PAW file is pslibrary's, regenerated with an added f projector that was set by agreement with VASP.", "Sm's empty 4f level may really lie below the conduction band, and narrow the gap.", "The gap in r²SCAN is typically 20 to 30% too narrow, by our tests."], "caution": "Some of these results are doubtful; see the notes after them.", "values": {"trapping_energy_eV": null}, "structure": {"cell": {"a": 3.816, "c": 23.136}, "sites": [["Sm", "4e", 0, 0, 0.3344], ["Ti", "4e", 0, 0, 0.0776], ["O", "2a", 0, 0, 0], ["O", "8g", 0, 0.5, 0.0972], ["S", "4e", 0, 0, 0.2038]], "relaxed_in": "r²SCAN", "starting_structure": "a measured one from the Crystallography Open Database"}, "ground_state": {"method": "r²SCAN", "program": "our DFT code", "energy_above_hull_meV_per_atom": 0, "magnetic_order_without_4f_moments": "none"}, "notes_on_the_results": {"notes": ["The supercell has 99 atoms, and its images lie 11.4 Å apart. In that cell, at one mean-value k-point, away from Γ, VASP relaxed two starting distortions with PBEsol, in which none gave a state that counts as trapped, and then the likeliest of them with r²SCAN. In r²SCAN, at that k-point, the undistorted cell's lowest empty orbital is 95% on Ti, counting only what lies within spheres about the atoms, which would miss much of it if it is s-like. The electron's level is the energy of the lowest empty orbital of the distorted, neutral cell.", "Self-trapping energy: not settled, since from one starting structure its level reached the other band edge, which a semilocal gap puts too near, and the method can't follow it there.", "In the lowest localised structure that was reached in r²SCAN, by a relaxation that didn't finish, the electron gains 0.01 eV over a free one at the conduction-band bottom, and its level lies 0.49 eV below that edge. That energy includes anything that the crystal would gain by the same distortion without the electron. These numbers, and the structure below, are only for information and may be wrong.", "28% of its orbital is on one Ti, with 44% in all on four more Ti nearby. The first Ti's 5 bonds to O, of 1.80 to 1.96 Å, lengthen by 0.03 Å, and its bond to S, of 2.92 Å, shortens by 0.03 Å.", "These energies already include pydefect's correction for the cell's small size, mostly for the ions' polarisation beyond it. It lowers the electron's energy by 0.24 eV and deepens its level by 0.44 eV, but those parts depend on the supercell. The correction uses a high-frequency permittivity of 6.2, and a static permittivity of 24 to 59 by axis."]}, "run_times": {"this_property": ["Our DFT code, r²SCAN single point (11 atoms, 49 k-points): 6 s on 4 vCPUs (AMD EPYC).", "Our DFT code, r²SCAN DFPT Γ-point phonons, permittivity and Born charges with their ground state (11 atoms, 128 k-points, 512-point k-mesh for the field's response in a reduced basis, 1,536-point k-mesh for the sum of the electric susceptibility): 7.8 min on 16 vCPUs (AMD EPYC).", "pydefect, finite-size charge corrections, 3 runs: 2 to 3 s each on 4 vCPUs (Intel Xeon), summing to 7 s."]}}